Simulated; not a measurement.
{"formula": "KNaVSe3", "space_group": "C2/c", "property": "refractive index and optical absorption", "method": {"name": "r²SCAN+rVV10 by independent particles, moved to HSE06's gap, without excitons, local fields, phonons or spin–orbit coupling", "program": "dft", "known_error": "We have no test on magnets, and in our tests on 54 other crystals with direct gaps over 1.2 eV, it missed the refractive index measured below the gap by 3% on average."}, "notes": ["HSE06 can open a false gap in a magnetic chalcogenide, pnictide or intermetallic compound of V, Cr, Fe, Co or Ni that is really a metal, or make a real gap far too wide: in one of our tests three times the measured one.", "The onsets share the error of HSE06's gap. In our tests on 44 magnetic insulators of 3d metals, HSE06 missed the measured gap, mostly an edge of absorption, by 0.7 eV on average, and was usually too wide.", "Coordinates of k are in the reciprocal axes of the conventional cell.", "The remaining notes are on the crystal's structure and ground state.", "Without a U, the gap in r²SCAN+rVV10 of a compound with moments on an open d shell can be several times too narrow.", "r²SCAN+rVV10 can choose the wrong magnetic order, or give one to a crystal that really has none."], "caution": "Some of these results are doubtful; see the notes after them.", "structure": {"cell": {"a": 7.14, "b": 13.652, "c": 6.774, "beta": 102.22}, "sites": [["K", "4e", 0, 0.2492, 0.25], ["Na", "4e", 0, 0.5723, 0.25], ["V", "4e", 0, 0.9446, 0.25], ["Se", "4e", 0, 0.7773, 0.25], ["Se", "8f", 0.2182, 0.0422, 0.4949]], "relaxed_in": "r²SCAN+rVV10", "starting_structure": "a calculated one, made by putting other elements into a structure from the Materials Project or the Crystallography Open Database and relaxing it with the learned potential PET-OMat"}, "values": {"refractive_index_at_long_wavelengths": 2.52, "electronic_permittivity": 6.37, "refractive_index_at_589_nm": 2.94, "refractive_index_at_589_nm_by_polarisation": {"perpendicular to the bc plane": 2.56, "along c": 3.1, "along b": 3.13}, "birefringence_at_long_wavelengths": 0.373, "birefringence_at_589_nm": 0.572, "abbe_number": null, "onset_of_direct_absorption_at_1_per_μm_eV": 1.43, "onset_above_band_gap_eV": 0.3, "onset_of_direct_absorption_at_10_per_μm_eV": 2.19, "direct_absorption_at_589_nm_per_μm": 4.7, "efficiency_of_an_ideal_solar_cell_0.5_μm_thick_by_direct_absorption_percent": 23.8}, "ground_state": {"method": "r²SCAN+rVV10", "program": "dft", "energy_above_hull_meV_per_atom": 53, "magnetic_order": "ferromagnetic"}, "notes_on_the_results": {"notes": ["Every transition is moved up by 0.92 eV, which makes the least direct gap 1.43 eV, as in HSE06. The band gap in HSE06 is 1.12 eV, and without phonons nothing is absorbed between the two.", "The transition across r²SCAN+rVV10's least direct gap, at a point near k = (0.26, 0.3, 0.3), is weak: its Kane energy 2|p|²/m is 0.07 eV, as a mean over polarisations. The first transition at that point whose mean Kane energy is 1 eV or more lies 2.33 eV higher.", "The polarisations' onsets lie close together: their spread, from where one reaches 1 per μm to where all do, is 0.05 eV.", "Up to 8 eV, the mean ε₂, smoothed by 0.1 eV, has peaks of 2.1 at 1.7 eV, 6.1 at 3.9 eV and 4.4 at 6.9 eV.", "Light of 589 nm lies above the direct gap, so the index there is the real part of a complex one, which we haven't tested and which can change fast with the wavelength. The mean index rises by 0.1842 from 656 to 486 nm, for an Abbe number of 10.6, which doesn't count, since the crystal absorbs at or near those wavelengths.", "Sunlight (AM1.5G) offers 43.8 mA/cm² above the band gap of 1.12 eV, of which a film 500 nm thick on a mirror, with no reflection at its front, absorbs 31.5 by direct transitions. With only the radiative loss of a perfect absorber with that gap, a film's efficiency would be 23.8%. With so indirect a gap a real film also absorbs with a phonon's help, as silicon does, and could be far more efficient. That is as uncertain as the absorption near the edge.", "The shift exceeds the gap that it corrects, so the strength of the absorption near the edge is uncertain. Where that absorption is strong, the index is uncertain too, even at long wavelengths. In a magnet one shift for all transitions is crude, and those within an ion's own shell, which colour many such crystals, are missing."]}, "run_times": {"this_property": ["HSE06 single point with band energies (12 atoms, 3×3×3 k-mesh, bands at 8 k-points, spin-polarised): 56 s on 16 vCPUs (Intel Xeon 6975P-C).", "r²SCAN+rVV10 single point with independent-particle optics (12 atoms, 160 k-points, 40-point k-mesh for the optics, 149 bands, k·p interpolation between the k-points, spin-polarised): 81 s on 16 vCPUs (Intel Xeon).", "r²SCAN+rVV10 single point with independent-particle optics (12 atoms, 160 k-points, 1 k-point for the optics, 29 empty bands, spin-polarised): 87 s on 16 vCPUs (Intel Xeon).", "Together these used 60 vCPU-minutes."]}}